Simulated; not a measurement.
{"formula": "Ta2GeB", "space_group": "P6_3/mmc", "property": "orbital make-up of the electronic states", "method": {"name": "r²SCAN, with Löwdin's projections of the states", "program": "our DFT code", "known_error": "In our tests on 61 crystals, our DFT code and VASP agreed within 0.05 eV on a centre and 1 point on a share nine times in ten, but another choice of orbitals often changes a share by 10 to 60% of itself, and typically moves a centre by 0.1 eV, or by 0.3 for an early metal's d and 0.7 for a metal's p."}, "notes": ["Our DFT code projects the states on free atoms' orbitals, made orthogonal by Löwdin's method, and our own script averages over energy, so counts and shares are approximate.", "A shell's centre is the mean energy of the middle 80% of its filled states, over all its element's atoms, and its marks are the means around their 10% and 90% points. Its count includes its share of the bonds, so a formally empty shell has one too.", "Energies are from the Fermi level, and states are counted down to −17 eV. A shell may have gaps between its marks, so its centre is a mean and needn't be a level. Weight in a distant band can pull a mark far out, and the centre too.", "Densities of states are of both spins, and are converged to about 5%, except beside narrow peaks and in dips. Those at the Fermi level are averaged over about 0.1 eV, so beside a steep edge they take in its tail.", "The rest of the states lies in shells that aren't named, such as most elements' outer s, or in no orbital, as between the atoms. Most metals' empty p shells aren't projected on, so their neighbours' counts and shares take in part of that weight.", "These states are calculated without spin–orbit coupling, which would split Ta 5d."], "values": {"filled_shells": {"Ta 5d": {"electrons_per_atom": 4.0, "centre_eV": -3.08, "lower_mark_eV": -7.2, "upper_mark_eV": -0.7}, "Ge 4s": {"electrons_per_atom": 1.4, "centre_eV": -9.02, "lower_mark_eV": -11.1, "upper_mark_eV": -5.2}, "Ge 4p": {"electrons_per_atom": 2.8, "centre_eV": -3.29, "lower_mark_eV": -6.9, "upper_mark_eV": -1.1}, "B 2p": {"electrons_per_atom": 2.6, "centre_eV": -3.42, "lower_mark_eV": -5.8, "upper_mark_eV": -2.1}}, "states_at_the_fermi_level_per_eV_per_atom": 0.43, "mean_states_per_eV_per_atom_in_ranges_from_the_fermi_level": {"−1.5 to 0 eV": 0.33, "−0.3 to 0 eV": 0.44, "0 to 0.3 eV": 0.41, "0 to 1.5 eV": 0.35}, "shares_at_the_fermi_level_percent": {"Ta 5d": 75, "Ge 4p": 17, "B 2p": 4, "Ge 4s": 1, "the rest": 2}, "states_at_the_fermi_level_per_eV_per_atom_of_its_element": {"Ta 5d": 0.64, "Ge 4s": 0.01, "Ge 4p": 0.3, "B 2p": 0.072}}, "structure": {"cell": {"a": 3.275, "c": 12.634}, "sites": [["Ta", "4f", "1/3", "2/3", 0.5974], ["Ge", "2c", "1/3", "2/3", 0.25], ["B", "2a", 0, 0, 0]], "relaxed_in": "r²SCAN", "starting_structure": "a calculated one from the Open Quantum Materials Database"}, "ground_state": {"method": "r²SCAN", "program": "our DFT code", "energy_above_hull_meV_per_atom": 69, "magnetic_order": "none"}, "notes_on_the_results": {"notes": ["Within 1.5 eV of the Fermi level the density of states, per eV and atom and averaged over about 0.1 eV, is highest (0.44) at −0.15 eV. Within 1.5 eV of the Fermi level it is lowest (0.24) at −1.25 eV."]}, "run_times": {"this_property": ["Our DFT code, r²SCAN single point with density of states (8 atoms, 432 k-points, 3,174-point k-mesh for the density of states): 71 s on 4 vCPUs (Intel Xeon)."]}}